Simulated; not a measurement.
{"formula": "EuNi5P3", "space_group": "Cmcm", "property": "relaxed structure and formation energy", "method": {"name": "r²SCAN", "program": "dft", "known_error": "On compounds other than oxides and halides in our tests, it missed measured formation enthalpies by 0.06 eV per atom and volumes by 1.6% on average. Its competing phases and elements may have used any of our builds. Put on one zero, their energies agreed within 0.13 meV per atom in nine of ten, but about one magnetic run in fifty ended in another state."}, "notes": ["A learned potential took the relaxation's first steps, and DFT finished it. No distortion of lower symmetry was looked for, except any that an order of spins or orbitals brings, so the crystal may be unstable against one.", "The hull is built from a list of measured and predicted phases of these elements, in the same method. Most of those were relaxed by a learned potential and then loosely by DFT, which in a few left the potential's cell as it was.", "In our tests the cohesive energies of 22 transition metals missed by 0.4 eV per atom on average, and a compound carries its elements' errors in proportion.", "The states at the Fermi level are averaged over about 0.1 eV.", "A label such as Ni1 counts that element's sites, in the structure's order.", "Our list of phases has no other structure of this formula, so none was compared.", "r²SCAN puts Eu's filled 4f levels too high, which narrows the gap of a compound of divalent Eu or closes it, and its volume can be 5% too small. It also binds trivalent Eu too weakly, by about 0.6 eV for each Eu atom beyond its usual error, in our test against measurement.", "r²SCAN can choose the wrong magnetic order in a metal."], "caution": "Some of these results are doubtful; see the notes after them.", "structure": {"cell": {"a": 3.573, "b": 11.609, "c": 11.422}, "sites": [["Eu", "4c", 0, 0.1614, 0.25], ["Ni", "4a", 0, 0, 0], ["Ni", "8f", 0, 0.1981, 0.5684], ["Ni", "8f", 0, 0.4493, 0.1448], ["P", "4c", 0, 0.8833, 0.25], ["P", "8f", 0, 0.3815, 0.5398]], "relaxed_in": "r²SCAN", "before_relaxation": {"source": "a calculated one from the Materials Project", "space_group": "Cmcm", "cell": {"a": 3.574, "b": 11.617, "c": 11.425}, "sites": [["Eu", "4c", 0, 0.1613, 0.25], ["Ni", "4a", 0, 0, 0], ["Ni", "8f", 0, 0.1982, 0.568], ["Ni", "8f", 0, 0.4491, 0.1448], ["P", "4c", 0, 0.8831, 0.25], ["P", "8f", 0, 0.3814, 0.5394]]}}, "values": {"formation_energy_eV_per_atom": -0.812, "energy_above_hull_meV_per_atom": 0, "cohesive_energy_eV_per_atom": 4.77, "band_gap_eV": 0.0, "states_at_fermi_level_per_eV_per_atom": 0.54, "unenhanced_sommerfeld_coefficient_mJ_per_K2_per_mol_of_atoms": 1.27, "density_g_per_cm3": 7.55, "volume_Å3_per_atom": 13.16, "magnetic_order": "antiferromagnetic", "kind_of_order_is_decided_in_this_method": false, "net_moment_μB_per_formula_unit": 0.0, "dimensions_of_bonding": 3, "is_polar": false, "nearest_neighbours_Å": {"Ni–P": 2.15, "Eu–P": 3.03}, "neighbours": {"Eu": "7 P (4 at 3.03, 2 at 3.13 and 1 at 3.23 Å), 12 Ni at 3.19 to 3.55 Å and 2 Eu at 3.57 Å", "Ni1": "4 P at 2.30 Å, 6 Ni (2 at 2.43 and 4 at 2.50 Å) and 2 Eu at 3.42 Å", "Ni2": "4 P (1 at 2.15, 1 at 2.28 and 2 at 2.36 Å), 5 Ni (1 at 2.43, 2 at 2.62 and 2 at 2.66 Å) and 2 Eu at 3.19 Å [NiP₄ tetrahedron, angles 98 to 123°]", "Ni3": "4 P (1 at 2.25, 2 at 2.29 and 1 at 2.30 Å), 5 Ni (1 at 2.40, 2 at 2.50 and 2 at 2.62 Å) and 2 Eu at 3.27 Å", "P1": "6 Ni (2 at 2.28 and 4 at 2.29 Å) and 3 Eu (2 at 3.13 and 1 at 3.23 Å)", "P2": "7 Ni at 2.15 to 2.36 Å and 2 Eu at 3.03 Å"}, "lowest_mixture_of_other_formulas": [{"formula": "EuNi9P5", "space_group": "P6_3/mmc", "share_of_atoms": 0.556, "formation_energy_eV_per_atom": -0.712, "structure_is_by_analogy": true}, {"formula": "Eu2Ni7P4", "space_group": "Pmn2_1", "share_of_atoms": 0.321, "formation_energy_eV_per_atom": -0.814, "structure_is_from": "the Materials Project"}, {"formula": "EuNi2P2", "space_group": "I4/mmm", "share_of_atoms": 0.123, "formation_energy_eV_per_atom": -0.971, "structure_is_from": "the Materials Project"}], "energy_above_that_mixture_meV_per_atom": -35}, "measured": ["The measured magnetic order of its Eu atoms is antiferromagnetic, at low temperature (quoted by Jiang et al., arXiv:1701.05326, 2017).", "The measured Néel temperature of its Eu atoms is 7.5 K (quoted by Jiang et al., arXiv:1701.05326, 2017).", "A real order can be non-collinear, or repeat over a longer distance than any of the few arrangements that are calculated."], "notes_on_the_results": {"notes": ["Through its 7 P, Eu shares faces with 2 Eu, edges with 14 Ni, and corners with 4 Eu and 18 Ni. Through its 4 P, Ni1 shares edges with 2 Eu and 8 Ni, and corners with 4 Eu and 8 Ni (Ni–P–Ni 128 to 136°). Through its 4 P, Ni2 shares edges with 3 Eu and 5 Ni, and corners with 3 Eu and 13 Ni (Ni–P–Ni 98 to 140°). Through its 4 P, Ni3 shares edges with 3 Eu and 6 Ni, and corners with 4 Eu and 10 Ni (Ni–P–Ni 103 to 141°).", "The formation energy is relative to distorted bcc Eu (antiferromagnetic in r²SCAN), ferromagnetic fcc Ni and black P (measured enthalpies usually start from red P or else from white P, which lies higher).", "The relaxed crystal is itself among the listed phases, one from the Materials Project, and the Materials Project or the COD lists a sample in its space group.", "The magnetic order is undecided, since the lowest states are too close to rank with confidence."]}, "run_times": {"relaxation_and_ground_state": ["r²SCAN single point (18 atoms, 48 k-points, spin-polarised): 30 s on 4 vCPUs (AMD EPYC).", "r²SCAN single point, 13 runs (spin-polarised): from 16 s (18 atoms, 192 k-points, light settings) to 2.3 min (72 atoms, 48 k-points, light settings) on 16 vCPUs (AMD EPYC), summing to 10 min.", "r²SCAN relaxation (18 atoms, 192 k-points, spin-polarised, 5 steps): 32 s on 16 vCPUs (AMD EPYC).", "r²SCAN single point with band energies (36 atoms, 240 k-points, bands at 120 k-points, spin-polarised): 2.1 min on 16 vCPUs (AMD EPYC).", "Together these used 3.5 vCPU-hours."]}}